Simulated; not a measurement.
{"formula": "Zr6RhSn2", "space_group": "P-62m", "property": "orbital make-up of the electronic states", "method": {"name": "r²SCAN, with Löwdin's projections of the states", "program": "our DFT code", "known_error": "In our tests on 61 crystals, our DFT code and VASP agreed within 0.05 eV on a centre and 1 point on a share nine times in ten, but another choice of orbitals often changes a share by 10 to 60% of itself, and typically moves a centre by 0.1 eV, or by 0.3 for an early metal's d and 0.7 for a metal's p."}, "notes": ["Our DFT code projects the states on free atoms' orbitals, made orthogonal by Löwdin's method, and our own script averages over energy, so counts and shares are approximate.", "A shell's centre is the mean energy of the middle 80% of its filled states, over all its element's atoms, and its marks are the means around their 10% and 90% points. Its count includes its share of the bonds, so a formally empty shell has one too.", "Energies are from the Fermi level, and states are counted down to −12 eV, or −17 for Zr 4d, Sn 5s and Sn 5p. A shell may have gaps between its marks, so its centre is a mean and needn't be a level. Weight in a distant band can pull a mark far out, and the centre too.", "Densities of states are of both spins, and are converged to about 5%, except beside narrow peaks and in dips. Those at the Fermi level are averaged over about 0.1 eV, so beside a steep edge they take in its tail.", "The rest of the states lies in shells that aren't named, such as most elements' outer s, or in no orbital, as between the atoms. Most metals' empty p shells aren't projected on, so their neighbours' counts and shares take in part of that weight.", "These states are calculated without spin–orbit coupling, which would split Sn 5p."], "structure": {"cell": {"a": 8.055, "c": 3.512}, "sites": [["Zr", "3f", 0.4002, 0, 0], ["Zr", "3g", 0.7498, 0, 0.5], ["Rh", "1a", 0, 0, 0], ["Sn", "2d", "1/3", "2/3", 0.5]], "relaxed_in": "r²SCAN", "starting_structure": "a calculated one from the Open Quantum Materials Database"}, "values": {"filled_shells": {"Zr 4d": {"electrons_per_atom": 3.0, "centre_eV": -1.56, "lower_mark_eV": -4.0, "upper_mark_eV": -0.2}, "Rh 4d": {"electrons_per_atom": 8.2, "centre_eV": -3.25, "lower_mark_eV": -3.9, "upper_mark_eV": -2.0}, "Sn 5s": {"electrons_per_atom": 1.3, "centre_eV": -7.84, "lower_mark_eV": -8.8, "upper_mark_eV": -5.0}, "Sn 5p": {"electrons_per_atom": 3.0, "centre_eV": -2.68, "lower_mark_eV": -4.4, "upper_mark_eV": -0.9}}, "states_at_the_fermi_level_per_eV_per_atom": 0.92, "mean_states_per_eV_per_atom_in_ranges_from_the_fermi_level": {"−1.5 to 0 eV": 1.03, "−0.3 to 0 eV": 1.21, "0 to 0.3 eV": 0.72, "0 to 1.5 eV": 0.71}, "shares_at_the_fermi_level_percent": {"Zr 4d": 77, "Sn 5p": 5, "Rh 4d": 4, "the rest": 13}, "states_at_the_fermi_level_per_eV_per_atom_of_its_element": {"Zr 4d": 1.07, "Rh 4d": 0.37, "Sn 5s": 0.011, "Sn 5p": 0.22}}, "ground_state": {"method": "r²SCAN", "program": "our DFT code", "energy_above_hull_meV_per_atom": 0, "magnetic_order": "none"}, "notes_on_the_results": {"notes": ["Within 1.5 eV of the Fermi level the density of states, per eV and atom and averaged over about 0.1 eV, is highest (1.52) at −0.70 eV. It stays above half of that from −1.23 to +0.13 eV. Within 1.5 eV of the Fermi level it is lowest (0.51) at the lower end of that range."]}, "run_times": {"this_property": ["Our DFT code, r²SCAN single point with density of states (9 atoms, 250 k-points, 1,900-point k-mesh for the density of states): 24 s on 16 vCPUs (AMD EPYC)."]}}